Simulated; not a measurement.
{"formula": "Sr3CaCl4F4", "space_group": "P4mm", "property": "orbital make-up of the electronic states", "method": {"name": "r²SCAN, with Löwdin's projections of the states", "program": "our DFT code", "known_error": "In our tests on 61 crystals, our DFT code and VASP agreed within 0.05 eV on a centre and 1 point on a share nine times in ten, but another choice of orbitals often changes a share by 10 to 60% of itself, and typically moves a centre by 0.1 eV, or by 0.3 for an early metal's d and 0.7 for a metal's p."}, "notes": ["Our DFT code projects the states on free atoms' orbitals, made orthogonal by Löwdin's method, and our own script averages over energy, so counts and shares are approximate.", "A shell's centre is the mean energy of the middle 80% of its filled states, over all its element's atoms, and its marks are the means around their 10% and 90% points. Its count includes its share of the bonds, so a formally empty shell has one too.", "What a shell has below the lowest energy that is counted, as in the 2s bands of N, O and F, is left out, so its count can be short.", "Energies are from the valence-band top, and states are counted down to −12 eV. A shell may have gaps between its marks, so its centre is a mean and needn't be a level. Weight in a distant band can pull a mark far out, and the centre too.", "The shares of the highest filled and the lowest empty state are means over any states that are degenerate with them. Those within 0.3 eV can differ, since a flatter band nearby can outweigh that state.", "The rest of the states lies in shells that aren't named, such as most elements' outer s, or in no orbital, as between the atoms. Most metals' empty p shells aren't projected on, so their neighbours' counts and shares take in part of that weight.", "The empty d shells of Sr and Ca are projected on for the shares, and not for the counts.", "The d shells of Sr and Ca are wide enough to take in part of the neighbours' states, so their weight in the filled states can be too high.", "The remaining notes are on the crystal's structure and ground state.", "The gap of a halide in r²SCAN is typically 25 to 35% too narrow, by our tests."], "values": {"filled_shells": {"Cl 3p": {"electrons_per_atom": 5.8, "centre_eV": -0.94, "lower_mark_eV": -2.1, "upper_mark_eV": -0.2}, "F 2p": {"electrons_per_atom": 5.8, "centre_eV": -2.69, "lower_mark_eV": -3.3, "upper_mark_eV": -1.8}}, "shares_within_0.3_eV_of_the_valence_band_top_percent": {"Cl 3p": 89, "F 2p": 6, "Sr 4d": 2, "Ca 3d": 2, "the rest": 1}, "shares_within_0.3_eV_of_the_conduction_band_bottom_percent": {"Sr 4d": 66, "Ca 3d": 15, "Cl 3p": 1, "F 2p": 1, "the rest": 17}, "shares_of_the_highest_filled_state_percent": {"Cl 3p": 97, "F 2p": 2, "Ca 3d": 1, "the rest": 1}, "shares_of_the_lowest_empty_state_percent": {"Sr 4d": 66, "Ca 3d": 16, "the rest": 18}}, "structure": {"cell": {"a": 4.067, "c": 13.874}, "sites": [["Sr", "1a", 0, 0, 0], ["Sr", "1a", 0, 0, 0.4886], ["Sr", "1b", 0.5, 0.5, 0.6936], ["Ca", "1b", 0.5, 0.5, 0.1924], ["Cl", "1a", 0, 0, 0.2687], ["Cl", "1a", 0, 0, 0.7741], ["Cl", "1b", 0.5, 0.5, 0.4097], ["Cl", "1b", 0.5, 0.5, 0.9222], ["F", "2c", 0.5, 0, 0.1024], ["F", "2c", 0.5, 0, 0.592]], "relaxed_in": "r²SCAN", "starting_structure": "a calculated one from the Materials Project"}, "ground_state": {"method": "r²SCAN", "program": "our DFT code", "energy_above_hull_meV_per_atom": 8, "magnetic_order": "none"}, "run_times": {"this_property": ["Our DFT code, r²SCAN single point with density of states, 2 runs (12 atoms, 108 k-points, 784-point k-mesh for the density of states): 22 to 27 s each on 16 vCPUs (Intel Xeon).", "Of these, the runs added for the analysis of the shells (methods run: r²SCAN) used 5.9 vCPU-minutes.", "Of these, the runs added for the analysis of the band edges (methods run: r²SCAN) used 7.2 vCPU-minutes.", "A calculation may also rest on runs that weren't added for it."]}}